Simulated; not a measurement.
{"formula": "ZnInGaO4", "space_group": "Cmcm", "property": "surface energy and band edges", "of": {"face": "(1 1 0)", "termination": "ZnGa, with O at 0.35 Å beneath it as cut"}, "method": {"name": "r²SCAN on a slab, with HSE06 for the band edges that are marked so", "program": "dft", "known_error": "In our tests on ten faces, ionisation energies were on average 0.4 eV off in HSE06 and 0.8 in r²SCAN, and up to 1.1 and 1.7 too low (MgO), and seven faces' affinities 0.3 and 0.4 eV off on average, and up to 0.9 and 1.2; the surface energy is untested."}, "notes": ["The cut breaks 5.8 Ga–O (1.90 Å) and 5.8 Zn–O (2.06 Å) bonds per nm², for the two new faces together.", "The slab is bare and stoichiometric. A learned potential (PET-OMat) chose its cut and starting positions, from which r²SCAN relaxed it, with its middle held. A reconstruction may have been missed.", "The remaining notes are on the crystal's structure and ground state.", "The gap of an oxide of Zn, Cd, In or tetravalent Sn in r²SCAN is often half the real one."], "caution": "The crystal's structure or ground state is in some doubt; see the notes after the results.", "values": {"surface_energy_J_per_m2": 0.92, "ionisation_energy_eV": 6.46, "electron_affinity_eV": 4.87, "ionisation_energy_hse06_eV": 7.27, "electron_affinity_hse06_eV": 4.53, "gap_at_face_eV": 1.59, "tensile_surface_stress_averaged_over_directions_N_per_m": -0.1, "outer_atoms_move_out_from_slab_middle_A": {"Zn": -0.27, "Ga": -0.4}}, "structure": {"cell": {"a": 5.797, "b": 8.96, "c": 6.419}, "sites": [["Zn", "4c", 0, 0.3383, 0.25], ["In", "4a", 0, 0, 0], ["Ga", "4c", 0, 0.6536, 0.25], ["O", "8f", 0, 0.2367, 0.5119], ["O", "8g", 0.2389, 0.5086, 0.25]], "relaxed_in": "r²SCAN", "starting_structure": "a calculated one from the Alexandria database", "slab": {"atoms": 70, "thickness_A": 24.3, "surface_cell": {"a": 5.34, "b": 6.42, "gamma": 90.0}}}, "ground_state": {"method": "r²SCAN", "program": "dft", "energy_above_hull_meV_per_atom": 62, "magnetic_order": "none"}, "notes_on_the_results": {"notes": ["The remaining notes are on the crystal's structure and ground state.", "Another structure of this formula, one from the Materials Project in space group R3m, lies 40 meV per atom below the crystal."]}, "run_times": {"this_property": ["The learned potential PET-OMat, first guess at the structure, which DFT may not use (14 atoms): 8 s on 4 vCPUs (Intel Xeon).", "The learned potential PET-OMat, screening and relaxations of candidate slabs, 3 runs (at most 128 atoms): from 98 s (1 face) to 6.2 min (12 faces) on 16 vCPUs, summing to 9.5 min.", "r²SCAN relaxation in a fixed cell, 8 runs (cell with vacuum): from 13 s (42 atoms, 9 k-points, 6 steps) to 50 s (70 atoms, 9 k-points, 7 steps) on 16 vCPUs (AMD EPYC), summing to 3.6 min.", "r²SCAN single point, 8 runs (cell with vacuum): from 13 s (56 atoms, 6 k-points) to 40 s (70 atoms, 16 k-points) on 16 vCPUs (AMD EPYC), summing to 3.3 min.", "r²SCAN single point, 8 runs: from 13 s (14 atoms, 80 k-points) to 49 s (42 atoms, 16 k-points, cell with vacuum) on 4 vCPUs (AMD EPYC), summing to 3.4 min.", "r²SCAN single point with band energies, 4 runs (bands at 22 k-points, cell with vacuum): from 55 s (70 atoms, 16 k-points) to 1.9 min (70 atoms, 25 k-points) on 16 vCPUs (AMD EPYC), summing to 5.6 min.", "r²SCAN single point with band energies, 2 runs (14 atoms, bands at 1 k-point): 9 s (48 k-points) and 10 s (64 k-points) on 4 vCPUs (AMD EPYC).", "HSE06 single point (14 atoms, 64 k-points): 14 s on 16 vCPUs (AMD EPYC).", "HSE06 single point, 4 runs (cell with vacuum): from 4.1 min (42 atoms, 9 k-points) to 16 min (56 atoms, 6 k-points) on 16 vCPUs (AMD EPYC), summing to 31 min.", "Together these used 15 vCPU-hours.", "These runs were for 4 cuts of its faces together."]}}